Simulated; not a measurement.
{"formula": "GdAuZn2", "space_group": "Cmcm", "property": "relaxed structure and formation energy", "method": {"name": "r²SCAN", "program": "our DFT code", "known_error": "On alloys and other crystals with few anions or none in our tests, it missed measured formation enthalpies by 0.05 eV per atom and volumes by 1.5% on average. Its competing phases and elements may have used any of our builds. Put on one zero, their energies agreed within 0.13 meV per atom in nine of ten, but about one magnetic run in fifty ended in another state."}, "notes": ["A learned potential took the relaxation's first steps, and DFT finished it. No distortion of lower symmetry was looked for, except any that an order of spins or orbitals brings, so the crystal may be unstable against one.", "The values with spin–orbit coupling rest on a further run, with no atom moved and the spins started along c. All the others leave it out. In our tests on six compounds, our DFT code and VASP differed by 0.01 eV per atom on average in the coupling's effect on the formation energy.", "The hull is built from a list of measured and predicted phases of these elements, in the same method. Most of those were relaxed by a learned potential and then loosely by DFT, which in a few left the potential's cell as it was.", "In our tests the cohesive energies of 22 transition metals missed by 0.4 eV per atom on average, and a compound carries its elements' errors in proportion.", "The states at the Fermi level are averaged over about 0.1 eV.", "The formation energy is relative to ferromagnetic hcp Gd, fcc Au and hcp Zn.", "r²SCAN can choose the wrong magnetic order in a metal."], "structure": {"cell": {"a": 4.509, "b": 10.041, "c": 6.731}, "sites": [["Gd", "4c", 0, 0.0894, 0.25], ["Au", "4c", 0, 0.794, 0.25], ["Zn", "8f", 0, 0.378, 0.0602]], "relaxed_in": "r²SCAN", "before_relaxation": {"source": "a calculated one from the Alexandria database", "space_group": "Cmcm", "cell": {"a": 4.551, "b": 10.029, "c": 6.895}, "sites": [["Gd", "4c", 0, 0.0884, 0.25], ["Au", "4c", 0, 0.792, 0.25], ["Zn", "8f", 0, 0.3773, 0.0603]]}}, "values": {"formation_energy_eV_per_atom": -0.56, "energy_above_hull_meV_per_atom": 9, "cohesive_energy_eV_per_atom": 3.16, "band_gap_eV": 0.0, "states_at_fermi_level_per_eV_per_atom": 0.64, "unenhanced_sommerfeld_coefficient_mJ_per_K2_per_mol_of_atoms": 1.5, "density_g_per_cm3": 10.57, "volume_Å3_per_atom": 19.05, "magnetic_order": "ferromagnetic", "kind_of_order_is_decided_in_this_method": true, "net_moment_μB_per_formula_unit": 7.65, "formation_energy_with_spin_orbit_eV_per_atom": -0.581, "band_gap_with_spin_orbit_eV": 0.0, "states_at_fermi_level_with_spin_orbit_per_eV_per_atom": 0.57, "dimensions_of_bonding": 3, "is_polar": false, "nearest_neighbours_Å": {"Zn–Zn": 2.55, "Au–Zn": 2.71, "Gd–Au": 2.97}, "neighbours": {"Gd": "3 Au (1 at 2.97 and 2 at 3.05 Å), 10 Zn (4 at 3.09, 2 at 3.17 and 4 at 3.35 Å) and 2 Gd at 3.81 Å [2 more Au at 3.56 Å]", "Au": "6 Zn (2 at 2.71 and 4 at 2.73 Å) and 3 Gd (1 at 2.97 and 2 at 3.05 Å)", "Zn": "2 Zn at 2.55 and 2.58 Å, 3 Au (1 at 2.71 and 2 at 2.73 Å) and 5 Gd (2 at 3.09, 1 at 3.17 and 2 at 3.35 Å)"}, "lowest_mixture_of_other_formulas": [{"formula": "GdAuZn", "space_group": "Pnma", "share_of_atoms": 0.489, "formation_energy_eV_per_atom": -0.703, "structure_is_by_analogy": true}, {"formula": "Gd3Au4Zn7", "space_group": "C2/m", "share_of_atoms": 0.304, "formation_energy_eV_per_atom": -0.551, "structure_is_by_analogy": true}, {"formula": "Gd2Zn17", "space_group": "R-3m", "share_of_atoms": 0.206, "formation_energy_eV_per_atom": -0.276, "structure_is_from": "the Materials Project"}], "energy_above_that_mixture_meV_per_atom": 9}, "notes_on_the_results": {"notes": ["Learned potentials relaxed some other structures of this formula and put them higher, and DFT didn't calculate them. The nearest is in space group Fm-3m, and is estimated to lie about 115 meV per atom higher.", "The relaxed crystal is itself among the listed phases, one from Alexandria."]}, "run_times": {"relaxation_and_ground_state": ["The learned potential PET-OMat, first guess at the structure, which DFT may not use (8 atoms): 7 s on 4 vCPUs (Intel Xeon).", "Our DFT code, r²SCAN single point, 8 runs (spin-polarised): from 13 s (8 atoms, 72 k-points) to 2.7 min (32 atoms, 80 k-points, light settings) on 4 vCPUs, summing to 7.6 min.", "Our DFT code, r²SCAN single point, 9 runs (spin-polarised): from 9 s (16 atoms, 144 k-points, light settings) to 86 s (32 atoms, 192 k-points) on 16 vCPUs, summing to 5.4 min.", "Our DFT code, r²SCAN relaxation, 2 runs (8 atoms, spin-polarised): 82 s (768 k-points, 4 steps) and 2.2 min (240 k-points, 6 steps) on 4 vCPUs.", "Our DFT code, r²SCAN relaxation, 2 runs (spin-polarised): 74 s (16 atoms, 144 k-points, 5 steps) and 1.8 min (32 atoms, 192 k-points, 4 steps) on 16 vCPUs.", "Our DFT code, r²SCAN single point with band energies (8 atoms, 768 k-points, bands at 262 k-points, spin-polarised): 2.4 min on 4 vCPUs (Intel Xeon Platinum 8259CL).", "Our DFT code, r²SCAN single point with density of states (8 atoms, 144 k-points, 1,152-point k-mesh for the density of states, spin-polarised): 50 s on 4 vCPUs (Intel Xeon 6975P-C).", "Our DFT code, r²SCAN+SOC single point with density of states (8 atoms, 144 k-points, 1,152-point k-mesh for the density of states): 1.8 min on 4 vCPUs (AMD EPYC 9R45).", "Together these used 3.3 vCPU-hours."]}}